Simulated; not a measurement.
{"series": "Loss of SiMe3 from Sn(SiMe3)Z3 as a radical, in the gas", "what_changes": "the ligand Z, which stays", "about": "These values are gathered from the members' own records, and the series may have further members that aren't given here. A pair of members is compared in the methods that have both. The methods disagree on it if two put it in opposite orders, each by more than any stated margin, and it's otherwise too close to tell if one is within that margin. Signs are counted likewise. A percentage is null where the mean size is within the margin. Agreement between methods doesn't show that they're right.", "quantities": [{"quantity": "the reaction's enthalpy at 298 K, in kJ/mol", "methods_and_checks": ["Single points, in Gaussian bases, on PBE0-D3(BJ) structures, with shared vibrational and spin–orbit terms. CCSD(T) is in a triple-zeta basis, with MP2's correction to quadruple zeta. A member may never have been made. The check that follows covers only the members that are marked as within it. On 36 measured main-group bond enthalpies (nearly all to H, halogens or alkyls, and none of them to Ga or In), ωB97M-V is off by a mean of 10 kJ/mol (3.1%), and passes the marks that were set beforehand."], "members": [{"member": "SnH3(SiMe3) (Z = H)", "note": "It's within the check.", "ωB97M-V": 289.5, "PBE0-D3(BJ)": 278.8, "r²SCAN-D4": 265.5, "ωB97M(2)": 290.9, "CCSD(T)": 288.3}, {"member": "SnMe3(SiMe3) (Z = Me)", "note": "It's within the check.", "ωB97M-V": 287.0, "PBE0-D3(BJ)": 275.3, "r²SCAN-D4": 260.2, "ωB97M(2)": 288.6, "CCSD(T)": 287.3}, {"member": "Sn(SiMe3)4 (Z = SiMe3, trimethylsilyl)", "note": "It's within the check.", "ωB97M-V": 287.8, "PBE0-D3(BJ)": 276.2, "r²SCAN-D4": 257.7, "ωB97M(2)": 288.8}, {"member": "Sn(SiMe3)Cl3 (Z = Cl)", "note": "It's within the check.", "ωB97M-V": 306.4, "PBE0-D3(BJ)": 292.6, "r²SCAN-D4": 277.6, "ωB97M(2)": 309.0, "CCSD(T)": 305.6}], "agreement": {"margin": 4.0, "all methods": {"on_each_member's_sign": {"agree": 4, "disagree": 0}, "on_each_pair's_order": {"agree": 3, "disagree": 0, "too_close_to_tell": 3}}, "PBE0-D3(BJ) against ωB97M-V": {"on_each_member's_sign": {"agree": 4, "disagree": 0}, "on_each_pair's_order": {"agree": 3, "disagree": 0, "too_close_to_tell": 3}, "mean_difference": -11.9, "mean_absolute_difference_as_percent_of_the_mean_size": 4.1, "mean_absolute_difference_in_changes_between_members_as_percent_of_their_mean_size": 15.7}, "r²SCAN-D4 against ωB97M-V": {"on_each_member's_sign": {"agree": 4, "disagree": 0}, "on_each_pair's_order": {"agree": 3, "disagree": 0, "too_close_to_tell": 3}, "mean_difference": -27.4, "mean_absolute_difference_as_percent_of_the_mean_size": 9.4, "mean_absolute_difference_in_changes_between_members_as_percent_of_their_mean_size": 33.9}, "ωB97M(2) against ωB97M-V": {"on_each_member's_sign": {"agree": 4, "disagree": 0}, "on_each_pair's_order": {"agree": 3, "disagree": 0, "too_close_to_tell": 3}, "mean_difference": 1.65, "mean_absolute_difference_as_percent_of_the_mean_size": 0.6, "mean_absolute_difference_in_changes_between_members_as_percent_of_their_mean_size": 8.3}, "CCSD(T) against ωB97M-V": {"on_each_member's_sign": {"agree": 3, "disagree": 0}, "on_each_pair's_order": {"agree": 2, "disagree": 0, "too_close_to_tell": 1}, "mean_difference": -0.567, "mean_absolute_difference_as_percent_of_the_mean_size": 0.3, "mean_absolute_difference_in_changes_between_members_as_percent_of_their_mean_size": 7.7}}}, {"quantity": "the length of the bond that breaks, in Å", "methods_and_checks": ["Relaxed in PBE0-D3(BJ), in the DFT code. On 33 measured gas-phase bond lengths, PBE0-D3(BJ) is off by a mean of 0.009 Å (0.5%), and passes the marks that were set beforehand."], "members": [{"member": "SnH3(SiMe3) (Z = H)", "PBE0-D3(BJ)": 2.573}, {"member": "SnMe3(SiMe3) (Z = Me)", "PBE0-D3(BJ)": 2.577}, {"member": "Sn(SiMe3)4 (Z = SiMe3, trimethylsilyl)", "PBE0-D3(BJ)": 2.567}, {"member": "Sn(SiMe3)Cl3 (Z = Cl)", "PBE0-D3(BJ)": 2.589}]}]}